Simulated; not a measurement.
{"property": "migration barrier, by several methods", "host": "ZnSe", "host_structure": "zinc-blende", "defect": "interstitial Ga", "charge": 1, "unpaired_electrons": 0, "definition": "The highest point of the lowest path that was found on which the guest can travel without end in at least one direction, counted from the defect's lowest form (a form is a relaxed local minimum), at a fixed charge and spin. As for diffusion in equilibrium, the path needn't pass through that form, though a guest that starts there has to get out of it first. The guest may take a host atom's site while that atom stays beside it (within 3.3 Å for the lowest form, unless the path has a lower one, and about 4.7 Å on the way, or 0.3 Å more in the larger cell). It leaves out the energy to form the defect, and any trapping at others. That path is r²SCAN's, for travel in all three dimensions. A rough first look in r²SCAN tried the charges +3 and +1. This one was taken as the lowest of those over part of the gap. It needn't be the stable one at a given Fermi level.", "in_every_method": "The structures are r²SCAN's, in fixed supercells on the host's r²SCAN lattice, and the other methods' values are at those. A method shares the doubts of those that it builds on. There is no zero-point, thermal or spin–orbit term, and the two functionals have no added dispersion term. The values are for supercells with no spin polarisation, and a state with opposite moments on two parts of the defect can be lower. A charged cell has a uniform background, and no correction, which would nearly cancel in a barrier.", "check_against_measurements": "Only the two functionals were set against measurements of anything like this defect. The search can miss a lower form or path, which no later method would mend, and a measured barrier can include trapping or be along a harder direction.", "methods": [{"method": "r²SCAN", "program": "dft", "how": "Plane-wave PAW DFT, on the host's r²SCAN lattice, with the supercell fixed and all atoms free. Forms were relaxed from many starts and joined by climbing-image elastic bands, in r²SCAN at 420 eV, in 64 sites with 2×2×2 k-points. The search then went on from its low forms and hops in 128 sites with one mean-value k-point. In all it took 60 relaxations and 35 bands in r²SCAN. r²SCAN's barrier is from single points on the deciding structures, at 520 eV with 2×2×2 k-points. Those runs were made earlier, and aren't among the times below.", "known_error": "It missed 10 loosely measured barriers of interstitials, most in nitrides, by 0.43 eV on average (at worst 1.15 too low).", "barrier_eV": 0.77}, {"method": "HSE06", "program": "dft", "how": "r²SCAN's value, plus the change from r²SCAN to HSE06 in self-consistent single points, in 64 sites at 520 eV with 2×2×2 k-points.", "known_error": "With its own structures it did about as well as r²SCAN on those.", "barrier_eV": 0.77}, {"method": "RPA+ on r²SCAN's orbitals", "program": "dft", "how": "r²SCAN's value, plus the change from r²SCAN to exact exchange with random-phase correlation and a local short-range correction, evaluated once on r²SCAN's orbitals. That is for the whole cell of 64 sites at 500 eV, without the cores' correlation, at the one k-point (½, ½, 0).", "known_error": "It wasn't checked on this sort of defect, and was no nearer than r²SCAN to other guests' measured barriers. Another k-point moved its change by up to 0.24 eV in a test with a small gap, and by 0.03 or less in four others.", "barrier_eV": 0.68, "each_run_with_its_scf": ["33.6 minutes on 32 vCPUs, with 25 GiB", "38.0 minutes on 32 vCPUs, with 26 GiB"]}, {"method": "RPA+ on HSE06's orbitals", "program": "dft", "how": "HSE06's value, plus the change from HSE06 to exact exchange with random-phase correlation and a local short-range correction, evaluated once on HSE06's orbitals. That is for the whole cell of 64 sites at 500 eV, without the cores' correlation, at the one k-point (½, ½, 0).", "known_error": "It wasn't checked on this sort of defect, and was no nearer than r²SCAN to other guests' measured barriers. Other k-points moved its change by up to 0.05 eV in five hops in Si and Ge.", "barrier_eV": 0.68, "each_run_with_its_scf": ["48.6 minutes on 32 vCPUs, with 33 GiB", "45.3 minutes on 32 vCPUs, with 33 GiB"]}, {"method": "CCSD(T) embedded in RPA+", "program": "dft", "how": "The value in RPA+ on HSE06's orbitals, plus the change when coupled cluster with singles, doubles and perturbative triples replaces it for a region around the defect, in the same cell and at the same k-point. It keeps about 8 to 11 virtual natural orbitals for each occupied one, with an MP2 correction for more. The rest of the crystal stays in RPA+.", "known_error": "It wasn't checked on this sort of defect, and was no nearer than r²SCAN to other guests' measured barriers. A larger region or more virtual orbitals moved it by up to 0.03 eV in five simple closed-shell hops.", "why_null": "It wasn't run, since a region of whole shells, with all the nearest neighbours of the atoms that change, would have over about 48 occupied orbitals, the limit that was set for these machines' memory.", "barrier_eV": null}], "structures": {"about": "r²SCAN's places in the smaller cell, in Å, of the atoms near the change, at the minimum and then at the saddle, where like atoms are paired by nearness. The saddle needn't lie beside the minimum, so the arrows needn't show a single hop, and an atom's periodic image may be nearer to the guest than the place that is shown.", "unit_cell_ang": [[5.666, 0.0, 0.0], [0.0, 5.666, 0.0], [0.0, 0.0, 5.666]], "supercell_ang": [[0.0, -11.332, 0.0], [-11.332, 0.0, 0.0], [0.0, 0.0, -11.332]], "atoms": ["Ga 0.00 0.00 0.00 → 0.48 -1.72 0.86", "Se -0.01 -2.90 -0.01 → 0.56 -3.49 -0.68", "Zn -1.53 -1.51 1.51 → -1.58 -0.96 1.85", "Zn -1.45 -4.27 -1.45 → -1.54 -4.38 -1.56", "Zn 1.44 -4.27 1.44 → 1.57 -4.50 1.39", "Zn 1.51 -1.51 -1.53 → 1.60 -1.44 -1.77", "Zn -1.51 1.52 -1.51 → -1.40 1.43 -1.40", "Zn 1.51 1.53 1.51 → 1.35 1.51 1.51", "Se 2.90 0.01 -0.01 → 2.69 -0.05 0.03", "Se -0.01 0.01 2.90 → -0.04 0.34 3.18", "Se 0.00 0.01 -2.92 → -0.01 0.00 -2.85", "Se -2.92 0.01 0.00 → -2.83 0.03 0.03", "Se 0.00 2.92 0.00 → -0.01 2.86 0.01", "Se 2.83 -2.83 2.83 → 2.70 -2.79 2.79", "Se -0.01 -5.65 -2.85 → -0.02 -5.75 -2.92"]}, "run_times": ["r²SCAN single point, in the DFT code, 2 runs (65 atoms): 36 to 37 s each on 16 vCPUs (AMD EPYC).", "HSE06 single point, in the DFT code, 2 runs (65 atoms): 207 to 213 s each on 16 vCPUs (AMD EPYC).", "RPA+ single point on r²SCAN's orbitals, in the DFT code, 2 runs (65 atoms): 2,021 to 2,283 s each on 32 vCPUs (AMD EPYC).", "RPA+ single point on HSE06's orbitals, in the DFT code, 2 runs (65 atoms): 2,717 to 2,921 s each on 32 vCPUs (AMD EPYC)."]}